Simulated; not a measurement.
{"formula": "CoIr3", "space_group": "Pmmm", "property": "magnetic ground state among collinear orders", "method": {"name": "r²SCAN", "program": "dft", "known_error": "On metals of V to Ni other than oxides and halides in our tests, it told rightly whether a magnet has a net moment or is an antiferromagnet in 82 of 96, made strong magnets' net moments 14% too large on average, and gave moments to 13 of 22 that have no magnetic order. Its competing phases and elements may have used one too. Put on one zero, their energies agreed within 0.13 meV per atom in nine of ten, but about one magnetic run in fifty ended in another state."}, "notes": ["The moments are spins alone, and a site's is that within a sphere whose radius is about 0.4 of its atom's shortest bond.", "A label such as Ir2 counts that element's sites, in the structure's order.", "The values with spin–orbit coupling rest on a further run, with no atom moved and the spins started along c. All the others leave it out.", "r²SCAN puts the magnetic metals Cr, Fe and Co too low in energy beside many of their compounds, so one that has been made can seem unstable, most of all where that element is among its competing phases.", "r²SCAN can give a metal moments that are too large, or that the real one lacks, and can choose the wrong order."], "caution": "Some of these results are doubtful; see the notes after them.", "values": {"magnetic_order": "antiferromagnetic", "kind_of_order_is_decided_in_this_method": false, "net_moment_μB_per_formula_unit": 0.0, "site_moments_μB": {"Co": [1.87, -1.87], "Ir2": [0.14, -0.14, 0.0]}, "with_spin_orbit": {"sizes_of_spin_moments_μB": {"Co": 1.85, "Ir": {"from": 0.01, "to": 0.15}}}, "without_it_on_the_same_k_points": {"sizes_of_spin_moments_μB": {"Co": 1.87, "Ir": {"from": 0.0, "to": 0.15}}}, "list_of_orders": [{"order": "parallel spins", "energy_meV_per_magnetic_atom": 0}, {"order": "spins opposed in none of the Co–Co pairs at 2.69 Å, none at 3.75 Å and all at 5.35 Å", "energy_meV_per_magnetic_atom": 4.1}, {"order": "the ground state's order (spins opposed in half of the Co–Co pairs at 2.69 Å, none at 3.75 Å and all at 5.35 Å)", "energy_meV_per_magnetic_atom": 4.2}, {"order": "spins opposed in none of the Co–Co pairs at 2.69 Å, all at 3.75 Å and all at 5.35 Å", "energy_meV_per_magnetic_atom": 46}, {"order": "spins opposed in all of the Co–Co pairs at 2.69 Å, none at 3.75 Å and all at 5.35 Å", "energy_meV_per_magnetic_atom": 101}]}, "structure": {"cell": {"a": 2.691, "b": 3.757, "c": 5.337}, "sites": [["Co", "1a", 0, 0, 0], ["Ir", "1c", 0, 0, 0.5], ["Ir", "2t", 0.5, 0.5, 0.2442]], "relaxed_in": "r²SCAN", "starting_structure": "a calculated one from the Alexandria database"}, "ground_state": {"method": "r²SCAN", "program": "dft", "energy_above_hull_meV_per_atom": 26}, "notes_on_the_results": {"notes": ["By their coarse meshes of k-points, the list's energies can be several meV off.", "Another structure of this formula, one built by analogy with a form of NiIr₃, in space group I4/mmm, lies 23 meV per atom below the crystal.", "The magnetic order is undecided, since the lowest states are too close to rank with confidence. One of them has a net moment of 2.0 μB per formula unit, and the values are for another. Spins are opposed in half of the Co–Co pairs at 2.69 Å and in none at 3.76 Å. The spins form (102) layers 1.9 Å apart, two up and two down.", "This is the lowest state found from 11 collinear starts. The list's distances and energies, per Co, are from rougher runs with fewer k-points, on the structure relaxed from parallel spins. With the two compared states relaxed and with the full k-points, this state lies 0.9 meV per Co below parallel spins. The list leaves out further states, from +70 up.", "In its magnetic order, a distortion shifts atoms by up to 0.04 Å, which is averaged out in the structure that is given."]}}